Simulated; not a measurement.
{"formula": "KCaIrH6", "space_group": "F-43m", "property": "Mössbauer parameters", "of": {"nucleus": "193Ir"}, "method": {"name": "r²SCAN", "program": "dft", "known_error": "In our tests its isomer shifts missed 7 measured ones by 0.12 mm/s on average, of a range of 2.5, but none was in an alloy."}, "notes": ["The parameters are for atoms at rest. They are calculated with harder PAW data than usual. Velocities are for the γ ray of 73 keV.", "The isomer shift is against Ir metal, from the density at the nucleus by a straight line that is fitted to the measured shifts of 7 sites. So few sites make the known error itself unsure, and five of them are complex ions, which we calculated in salts of our own choice.", "The values leave out spin–orbit coupling.", "The remaining notes are on the crystal's structure and ground state.", "The gap in r²SCAN is typically 20 to 30% too narrow, by our tests.", "With spin–orbit coupling a gap in r²SCAN is usually too narrow, so it needn't be nearer the real one than the gap without."], "values": {"sites": {"Ir": {"isomer_shift_mm_per_s": 0.41, "quadrupole_splitting_mm_per_s": 0}}}, "structure": {"cell": {"a": 7.52}, "sites": [["K", "4a", 0, 0, 0], ["Ca", "4b", 0.5, 0.5, 0.5], ["Ir", "4c", 0.25, 0.25, 0.25], ["H", "24g", 0.0276, 0.25, 0.25]], "relaxed_in": "r²SCAN", "starting_structure": "a calculated one, made by putting other elements into a structure from the Materials Project or the Crystallography Open Database and relaxing it with the learned potential PET-OMat"}, "ground_state": {"method": "r²SCAN", "program": "dft", "energy_above_hull_meV_per_atom": 54, "magnetic_order": "none"}, "notes_on_the_results": {"notes": ["By Löwdin's projections, Ir's d orbitals hold 8.08 electrons. These counts move charge from anions to cations, so they compare only between sites with like neighbours, and to about 0.03 electron.", "The remaining notes are on the crystal's structure and ground state.", "The crystal lies 54 meV per atom above another structure of this formula, one from our own calculations in space group P4/nmm."]}, "run_times": {"this_property": ["r²SCAN single point with electric field gradients (9 atoms, 7×7×7 k-mesh, 800 eV cutoff): 15 s on 4 vCPUs (Intel Xeon).", "r²SCAN single point (9 atoms, 7×7×7 k-mesh): 8 s on 4 vCPUs (Intel Xeon).", "Together these used 92 vCPU-seconds."]}}